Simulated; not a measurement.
{"formula": "Ca3In2O6", "space_group": "Pmc2_1", "property": "large polarons", "method": {"name": "r²SCAN, by Fröhlich's model and Feynman's solution of it, from the band masses, the Born charges and the vibrations at Γ", "program": "dft", "known_error": "In our tests on six simple semiconductors and halides, the electrons' coupling lay within 20% of the value that follows from measurements in five (listed by Devreese, arXiv:cond-mat/0004497) and was half of it in CuCl (whose measured phonon we took from memory), and holes, edges of d or f bands and compounds of Pb, Bi or Po weren't tested."}, "notes": ["Spin–orbit coupling is left out. Where an edge is made of the levels of In, other than s levels, it can change that carrier's mass severalfold, and the other values change with the mass.", "Masses are in electron masses, at the polar phonons' energy from each band edge, and α is the Fröhlich coupling. The model leaves out short-range forces, which can trap a carrier whatever its α.", "Here k is in the reciprocal vectors of the cell that is given.", "The remaining notes are on the crystal's structure and ground state.", "The gap in r²SCAN is typically 20 to 30% too narrow, by our tests."], "structure": {"cell": {"a": 3.22, "b": 10.916, "c": 16.593}, "sites": [["Ca", "2a", 0, 0.1092, 0.0013], ["Ca", "2a", 0, 0.1312, 0.3954], ["Ca", "2a", 0, 0.3714, 0.6928], ["Ca", "2b", 0.5, 0.1533, 0.1881], ["Ca", "2b", 0.5, 0.3405, 0.903], ["Ca", "2b", 0.5, 0.3868, 0.5], ["In", "2a", 0, 0.0972, 0.7735], ["In", "2a", 0, 0.3824, 0.088], ["In", "2a", 0, 0.4002, 0.3122], ["In", "2b", 0.5, 0.1261, 0.5937], ["O", "2a", 0, 0.0018, 0.1404], ["O", "2a", 0, 0.1995, 0.8792], ["O", "2a", 0, 0.2543, 0.5589], ["O", "2a", 0, 0.2952, 0.2063], ["O", "2a", 0, 0.4684, 0.9656], ["O", "2b", 0.5, 0.0396, 0.4799], ["O", "2b", 0.5, 0.033, 0.3018], ["O", "2b", 0.5, 0.2075, 0.7137], ["O", "2b", 0.5, 0.25, 0.0509], ["O", "2b", 0.5, 0.2954, 0.3728], ["O", "2b", 0.5, 0.4691, 0.7919], ["O", "2b", 0.5, 0.4896, 0.6198]], "relaxed_in": "r²SCAN", "starting_structure": "a calculated one from the Materials Project"}, "values": {"electron_frohlich_coupling": 1.8, "electron_polaron_binding_meV": 111, "electron_polaron_mass_m_e": 0.54, "hole_frohlich_coupling": null, "hole_polaron_binding_meV": null, "hole_polaron_mass_m_e": null, "mean_longitudinal_polar_phonon_meV": 60}, "ground_state": {"method": "r²SCAN", "program": "dft", "energy_above_hull_meV_per_atom": 30, "magnetic_order": "none"}, "notes_on_the_results": {"notes": ["ε∞ is 3.90 and ε₀ is 15.3, and 1/ε∞ − 1/ε₀, as a mean over directions, is 0.190. The longitudinal polar modes that screen most lie between 43 and 76 meV.", "Electrons, at Γ: the conductivity mass is 0.38, and α uses ⟨√m⟩² = 0.37. Summed over the polar modes, α is 1.80, and with a mean phonon of 60 meV the length √(ħ/2mω) is 13.0 Å. The polaron is bound by 111 meV, and its mass is 0.54.", "Holes, at the zone-boundary point k = (0, 0.5, 0): by our interpolation, one of their bands is flat, or curves the other way, in some direction, so no mass is given, and the model isn't applied.", "Each band within 0.12 eV of an edge is calculated out to 0.4 Å⁻¹ from it, and interpolated smoothly between the calculated directions. The conductivity mass is from the carriers' mean squared speed in those bands, by Boltzmann's weights. Their kT is set to two fifths of the phonons' energy, so that a parabolic band's current would be carried at that energy.", "For the coupling and the range of masses, a band is taken as a parabola in each direction, which understates α and the polaron's mass where it flattens further out. Where it doesn't reach the phonons' energy, the parabola is fitted where it comes nearest to that, and is rough. In the coupling, a split-off band counts by its Boltzmann factor at 300 K, or is left out if it's over 0.04 eV away and flat in some direction. A polaron's mass is the conductivity mass times the factor that Feynman's whole solution gives for the ellipsoid that best fits its band."]}, "run_times": {"this_property": ["r²SCAN DFPT Γ-point phonons, permittivity and Born charges with their ground state (44 atoms, 28 k-points, further k-points of its own for the field's response): 5.3 min on 16 vCPUs (AMD EPYC).", "r²SCAN single point with band energies, 2 runs (44 atoms, 20 k-points, bands at 56 k-points): 2.3 to 4.8 min each on 4 vCPUs.", "r²SCAN single point with band energies (44 atoms, 20 k-points, bands at 169 k-points): 6.0 min on 16 vCPUs (Intel Xeon).", "Together these used 3.5 vCPU-hours."]}}